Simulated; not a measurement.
{"formula": "MnInTiS3", "space_group": "Cmcm", "property": "altermagnetism and spin splitting", "method": {"name": "r²SCAN", "program": "dft", "known_error": "Its classing of a given order agreed with a second analysis for all 137 antiferromagnets in our tests, so it is as sure as the calculated order and structure."}, "notes": ["These values belong to the calculated collinear order, which may well not be the real one, and another order would have others.", "In the calculated order, spins are opposed in all of the Mn–Ti pairs at 3.25 Å and in none of the Mn–Mn pairs at 3.57 Å. The real crystal's pattern can be another.", "The remaining notes are on the crystal's structure and ground state.", "Without a U, r²SCAN can turn an insulating sulfide or selenide with moments into a metal, as r²SCAN did GaV₄S₈ in our tests, though most such metals had no gap in HSE06 either.", "r²SCAN can give a metal moments that are too large, or that the real one lacks, and can choose the wrong order."], "values": {"is_altermagnet": false, "largest_spin_moment_within_a_sphere_μB": 3.78}, "structure": {"cell": {"a": 3.571, "b": 13.291, "c": 9.84}, "sites": [["Mn", "4c", 0, 0.4142, 0.25], ["In", "4c", 0, 0.7196, 0.25], ["Ti", "4a", 0, 0, 0], ["S", "4c", 0, 0.0399, 0.25], ["S", "8f", 0, 0.3713, 0.0209]], "relaxed_in": "r²SCAN", "starting_structure": "a calculated one from the Open Quantum Materials Database"}, "ground_state": {"method": "r²SCAN", "program": "dft", "energy_above_hull_meV_per_atom": 97, "magnetic_order": "antiferromagnetic"}, "notes_on_the_results": {"notes": ["It isn't an altermagnet, since a translation takes one spin's atoms to the other's, which makes the two spins' bands the same at every k-point. None of the orders that were searched is one."]}}